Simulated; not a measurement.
{"formula": "Rb6Cl5F", "space_group": "C2/m", "property": "electric field gradients and quadrupole couplings", "method": {"name": "r²SCAN+rVV10", "program": "dft", "known_error": "In our tests on 74 crystals, 83 quadrupole couplings of various elements lay typically 10% from the measured ones, and within 25% four times in five, though small ones can be far off."}, "notes": ["The gradients are for atoms at rest. Vzz is the tensor's principal value of largest size. A coupling is the size of eQVzz/h, for the isotope's tabulated quadrupole moment Q (Stone, IAEA, INDC(NDS)-0833, 2021). A site's number counts its element's sites in the structure's order.", "The remaining notes are on the crystal's structure and ground state.", "The gap of a halide in r²SCAN+rVV10 is typically 25 to 35% too narrow, by our tests."], "structure": {"cell": {"a": 7.84, "b": 13.568, "c": 7.819, "beta": 109.66}, "sites": [["Rb", "4i", 0.2733, 0, 0.7353], ["Rb", "8j", 0.2323, 0.3457, 0.7351], ["Cl", "2a", 0, 0, 0], ["Cl", "4g", 0, 0.3263, 0], ["Cl", "4h", 0, 0.1654, 0.5], ["F", "2d", 0, 0.5, 0.5]], "relaxed_in": "r²SCAN+rVV10", "starting_structure": "a calculated one from the Alexandria database"}, "values": {"sites": {"Rb1": {"Vzz_1e21_V_per_m2": 1.45, "asymmetry": 0.73, "isotope": "87Rb", "quadrupole_coupling_size_MHz": 4.68, "highest_NQR_line_MHz": 2.54}, "Rb2": {"Vzz_1e21_V_per_m2": 1.48, "asymmetry": 0.43, "isotope": "87Rb", "quadrupole_coupling_size_MHz": 4.79, "highest_NQR_line_MHz": 2.47}, "Cl1": {"Vzz_1e21_V_per_m2": -1.19, "asymmetry": 0.77, "Vzz_axis": "along b", "isotope": "35Cl", "quadrupole_coupling_size_MHz": 2.35, "highest_NQR_line_MHz": 1.28}, "Cl2": {"Vzz_1e21_V_per_m2": -0.73, "asymmetry": 0.11, "Vzz_axis": "at 30° to its shortest bond (to Rb)", "isotope": "35Cl", "quadrupole_coupling_size_MHz": 1.44, "highest_NQR_line_MHz": 0.719}, "Cl3": {"Vzz_1e21_V_per_m2": -0.68, "asymmetry": 0.03, "Vzz_axis": "at 59° to its shortest bond (to Rb)", "isotope": "35Cl", "quadrupole_coupling_size_MHz": 1.34, "highest_NQR_line_MHz": 0.668}, "F": {"Vzz_1e21_V_per_m2": 0.083, "asymmetry": 0.16}}}, "ground_state": {"method": "r²SCAN+rVV10", "program": "dft", "energy_above_hull_meV_per_atom": 30, "magnetic_order": "none"}, "notes_on_the_results": {"notes": ["By Löwdin's projections, Cl1's p orbital along the axis of Vzz holds 1.94 electrons, and the two across it 1.94 each on average; Cl2's p orbital along the axis of Vzz holds 1.94 electrons, and the two across it 1.94 each on average; Cl3's p orbital along the axis of Vzz holds 1.94 electrons, and the two across it 1.94 each on average. These counts move charge from anions to cations, so they compare only between sites with like neighbours, and to about 0.03 electron. In our tests an imbalance of under 0.2 electron followed the gradient poorly."]}, "run_times": {"this_property": ["r²SCAN+rVV10 single point with electric field gradients (12 atoms, 5×5×5 k-mesh): 9 s on 16 vCPUs (Intel Xeon).", "r²SCAN+rVV10 single point (12 atoms, 5×5×5 k-mesh): 14 s on 16 vCPUs (Intel Xeon).", "Together these used 6.1 vCPU-minutes."]}}